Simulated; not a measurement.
{"formula": "Gd3AlVS7", "space_group": "P6_3", "property": "phonon spectrum", "method": {"name": "harmonic phonons by finite displacements in r²SCAN", "program": "The DFT code for the forces and phonopy 4.13 for the interpolation, with our own scripts for the force constants and sums", "known_error": "In our tests of r²SCAN on magnetic insulators, mostly with a U, the highest optical frequency at Γ, without any longitudinal shift, was typically 1% from the measured one and at worst 35% (17 crystals), and the entropy, which lacks the spins' part, up to 22% too low (4)."}, "notes": ["The force constants are from frozen waves at 8 distinct wavevectors, on a superlattice that is at least 12 Å across.", "Its magnetic state has less symmetry than its space group, as has any distortion that comes with it, which can split modes, and where it makes two kinds of one named point, the softer is listed.", "The LO–TO splitting is from Born charges and ε∞ found by perturbation theory with PBEsol+U, on the crystal as relaxed in PBEsol+U, with a U of 2.4 eV on V, so the longitudinal modes and the highest frequency are less sure than the rest.", "The optical frequencies at Γ are without the shift of the longitudinal modes.", "The sums over the modes are given whether or not the crystal survives to each temperature, and leave out anharmonicity, thermal expansion and the spins' part.", "An instability between the calculated wavevectors could be missed, as could a weak one to a uniform strain.", "The Debye temperature is that of a Debye spectrum with the same mean frequency, and can lie far from the usual one, which rests on the sound waves.", "The dispersion's lines are in the reciprocal axes of the conventional cell, and run from Γ up to the wave that doubles the primitive cell. A point with * is interpolated, which is least sure for the lowest branches, and can make a real mode imaginary. At ζ = 0 the longitudinal modes have their shift for that direction. The moments make some equivalent directions unlike. Each line is only one of those, and its indices don't say which.", "The remaining notes are on the crystal's structure and ground state.", "r²SCAN can choose the wrong magnetic order, or give one to a crystal that really has none."], "caution": "The crystal's structure or ground state is in some doubt; see the notes after the results.", "values": {"has_imaginary_modes": false, "highest_frequency_cm-1": 491, "optical_frequencies_at_gamma_cm-1": [48, 70, 71, 72, 80, 80, 88, 88, 91, 95, 96, 99, 99, 110, 130, 133, 134, 144, 144, 149, 149, 159, 163, 176, 176, 178, 179, 192, 198, 199, 209, 214, 214, 216, 229, 230, 233, 233, 238, 238, 239, 239, 240, 249, 249, 251, 253, 265, 272, 272, 273, 273, 274, 275, 291, 292, 295, 301, 307, 311, 311, 361, 364, 438, 438, 452, 453, 475, 480], "highest_longitudinal_frequency_at_gamma_cm-1": 490, "frequencies_at_zone_boundary_cm-1": {"M": [43, 44, 51, 55, 70, 71, 73, 77, 79, 80, 87, 89, 92, 94, 95, 102, 109, 114, 133, 135, 144, 147, 152, 157, 160, 173, 174, 176, 181, 183, 191, 192, 197, 206, 212, 216, 223, 225, 229, 233, 233, 234, 239, 240, 241, 245, 248, 251, 251, 265, 268, 271, 271, 273, 274, 278, 290, 293, 298, 300, 301, 307, 310, 312, 362, 363, 438, 448, 453, 457, 477, 478], "A": [56, 56, 60, 60, 62, 62, 71, 71, 74, 74, 96, 96, 102, 102, 105, 105, 119, 119, 141, 141, 142, 142, 150, 150, 158, 158, 158, 158, 178, 178, 200, 200, 205, 205, 205, 205, 226, 226, 230, 230, 230, 230, 239, 239, 243, 243, 250, 250, 258, 258, 265, 265, 279, 279, 283, 283, 286, 286, 291, 291, 302, 302, 315, 315, 368, 368, 445, 445, 446, 446, 490, 490], "L": [56, 56, 64, 64, 68, 68, 73, 73, 80, 80, 89, 89, 96, 96, 107, 107, 114, 114, 142, 142, 147, 147, 152, 152, 153, 153, 157, 157, 184, 184, 196, 196, 203, 203, 209, 209, 224, 224, 228, 228, 233, 233, 241, 241, 245, 245, 251, 251, 256, 256, 261, 261, 274, 274, 284, 284, 288, 288, 294, 294, 303, 303, 312, 312, 368, 368, 445, 445, 446, 446, 488, 488]}, "dispersion_cm-1": {"(ζ, 0, 0)": {"ζ = 0": [0, 0, 0, 48, 70, 71, 72, 80, 80, 88, 88, 91, 95, 98, 99, 99, 110, 130, 133, 135, 144, 149, 149, 159, 163, 164, 176, 176, 177, 179, 192, 199, 199, 209, 214, 215, 216, 230, 232, 233, 233, 238, 239, 239, 240, 241, 249, 249, 252, 265, 271, 272, 272, 273, 273, 275, 291, 292, 292, 295, 301, 307, 311, 312, 361, 364, 438, 451, 452, 453, 475, 480], "ζ = 1/4*": [27, 29, 41, 53, 68, 71, 73, 75, 77, 86, 87, 91, 94, 96, 97, 100, 111, 125, 133, 135, 143, 149, 151, 157, 161, 168, 175, 176, 179, 182, 193, 194, 197, 210, 211, 215, 220, 228, 230, 233, 235, 236, 237, 239, 241, 243, 248, 251, 251, 266, 268, 271, 272, 273, 274, 277, 290, 292, 295, 298, 301, 308, 310, 312, 362, 364, 438, 449, 453, 455, 476, 479], "ζ = 1/2": [43, 44, 51, 55, 70, 71, 73, 77, 79, 80, 87, 89, 92, 94, 95, 102, 109, 114, 133, 135, 144, 147, 152, 157, 160, 173, 174, 176, 181, 183, 191, 192, 197, 206, 212, 216, 223, 225, 229, 233, 233, 234, 239, 240, 241, 245, 248, 251, 251, 265, 268, 271, 271, 273, 274, 278, 290, 293, 298, 300, 301, 307, 310, 312, 362, 363, 438, 448, 453, 457, 477, 478]}, "(ζ, ζ, 0)": {"ζ = 0": [0, 0, 0, 48, 70, 71, 72, 80, 80, 88, 88, 91, 95, 98, 99, 99, 110, 130, 133, 135, 144, 149, 149, 159, 163, 164, 176, 176, 177, 179, 192, 199, 199, 209, 214, 215, 216, 230, 232, 233, 233, 238, 239, 239, 240, 241, 249, 249, 252, 265, 271, 272, 272, 273, 273, 275, 291, 292, 292, 295, 301, 307, 311, 312, 361, 364, 438, 451, 452, 453, 475, 480], "ζ = 1/3*": [45, 55, 55, 56, 64, 64, 76, 76, 80, 82, 82, 87, 95, 95, 95, 106, 112, 113, 122, 143, 144, 144, 154, 154, 160, 173, 174, 180, 180, 181, 192, 192, 195, 207, 214, 214, 225, 226, 226, 228, 235, 236, 239, 242, 243, 243, 249, 249, 254, 267, 267, 271, 271, 272, 276, 277, 288, 296, 297, 298, 301, 309, 310, 311, 362, 362, 438, 451, 451, 456, 477, 477], "ζ = 1/2": [43, 44, 51, 55, 70, 71, 73, 77, 79, 80, 87, 89, 92, 94, 95, 102, 109, 114, 133, 135, 144, 147, 152, 157, 160, 173, 174, 176, 181, 183, 191, 192, 197, 206, 212, 216, 223, 225, 229, 233, 233, 234, 239, 240, 241, 245, 248, 251, 251, 265, 268, 271, 271, 273, 274, 278, 290, 293, 298, 300, 301, 307, 310, 312, 362, 363, 438, 448, 453, 457, 477, 478]}, "(0, 0, ζ)": {"ζ = 0": [0, 0, 0, 48, 70, 71, 72, 80, 80, 88, 88, 91, 95, 95, 99, 99, 119, 130, 133, 134, 144, 144, 149, 149, 159, 176, 176, 177, 179, 179, 198, 199, 199, 209, 214, 214, 216, 229, 230, 233, 233, 238, 239, 239, 239, 240, 249, 249, 251, 253, 272, 272, 273, 273, 273, 274, 280, 291, 292, 295, 307, 311, 311, 317, 363, 364, 438, 438, 452, 453, 480, 490], "ζ = 1/4*": [35, 38, 53, 62, 65, 68, 68, 72, 75, 81, 82, 91, 99, 101, 102, 102, 127, 131, 133, 136, 145, 146, 148, 150, 150, 163, 168, 174, 178, 179, 198, 202, 204, 205, 207, 209, 220, 223, 230, 232, 236, 237, 237, 241, 242, 245, 250, 252, 253, 258, 266, 267, 269, 271, 275, 284, 285, 289, 290, 301, 305, 305, 312, 315, 366, 366, 440, 440, 450, 451, 484, 491], "ζ = 1/2": [56, 56, 60, 60, 62, 62, 71, 71, 74, 74, 96, 96, 102, 102, 105, 105, 119, 119, 141, 141, 142, 142, 150, 150, 158, 158, 158, 158, 178, 178, 200, 200, 205, 205, 205, 205, 226, 226, 230, 230, 230, 230, 239, 239, 243, 243, 250, 250, 258, 258, 265, 265, 279, 279, 283, 283, 286, 286, 291, 291, 302, 302, 315, 315, 368, 368, 445, 445, 446, 446, 490, 490]}}, "density_of_states": {"bin_width_cm-1": 25, "percent_of_modes": [0, 2, 8, 10, 4, 7, 7, 7, 7, 13, 9, 8, 6, 0, 3, 0, 0, 4, 2, 3]}, "mean_frequency_cm-1": 214, "mean_frequency_by_element_cm-1": {"Gd": 100, "Al": 341, "V": 212, "S": 246}, "debye_temperature_of_the_mean_frequency_K": 411, "widest_gap_cm-1": 70, "branch_groups": [{"branches": 64, "range_cm-1": [0, 317], "kinetic_energy_percent": {"S": 59, "Gd": 28}}, {"branches": 2, "range_cm-1": [361, 368], "kinetic_energy_percent": {"S": 99}}, {"branches": 4, "range_cm-1": [438, 457], "kinetic_energy_percent": {"Al": 57, "S": 43}}, {"branches": 2, "range_cm-1": [475, 491], "kinetic_energy_percent": {"Al": 62, "S": 38}}], "zero_point_energy_meV_per_atom": 39.9, "vibrational_free_energy_meV_per_atom": {"50 K": 39, "100 K": 36, "200 K": 21, "298 K": -5, "600 K": -125, "1000 K": -343}, "vibrational_entropy_J_per_K_mol_atoms": {"50 K": 2.9, "100 K": 9.1, "200 K": 20.7, "298 K": 29.3, "600 K": 45.7, "1000 K": 58.2}, "isochoric_heat_capacity_J_per_K_mol_atoms": {"50 K": 5.5, "100 K": 12.9, "200 K": 20.1, "298 K": 22.5, "600 K": 24.3, "1000 K": 24.7}, "isochoric_specific_heat_at_298_K_J_per_g_K": 0.348, "mean_on_site_force_constant_N_per_m": {"Gd": 117, "Al": 219, "V": 150, "S": 127}, "rms_displacement_along_one_axis_at_298_K_Å": {"Gd": 0.089, "Al": 0.087, "V": 0.079, "S": 0.087}, "rms_displacement_along_one_axis_at_0_K_Å": {"Gd": 0.036, "Al": 0.05, "V": 0.043, "S": 0.05}, "rms_displacement_by_axis_at_298_K_Å": {"Gd": {"c": 0.089, "perpendicular to c": 0.089}, "Al": {"c": 0.076, "perpendicular to c": 0.092}, "V": {"c": 0.079, "perpendicular to c": 0.079}, "S": {"c": 0.086, "perpendicular to c": 0.088}}}, "structure": {"cell": {"a": 9.707, "c": 6.17}, "sites": [["Gd", "6c", 0.1535, 0.3782, 0], ["Al", "2b", "1/3", "2/3", 0.4246], ["V", "2a", 0, 0, 0.3363], ["S", "2b", "1/3", "2/3", 0.786], ["S", "6c", 0.1006, 0.2347, 0.5891], ["S", "6c", 0.0925, 0.5707, 0.273]], "relaxed_in": "r²SCAN", "starting_structure": "a calculated one from the Materials Project"}, "ground_state": {"method": "r²SCAN", "program": "dft", "energy_above_hull_meV_per_atom": 0, "magnetic_order": "antiferromagnetic", "kind_of_order_is_decided_in_this_method": false}, "notes_on_the_results": {"notes": ["The zone's boundary is listed only where a wave doubles the cell. The softest mode there has 80% of its kinetic energy on Gd and 18% on S, and moves the atoms mostly perpendicular to c. Gd moves furthest.", "The forces are those of its calculated antiferromagnetic order at 0 K.", "The remaining notes are on the crystal's structure and ground state.", "The magnetic order is undecided, since the lowest states are too close to rank with confidence.", "Without a U, the gap in r²SCAN of a compound with moments on an open d shell can be several times too narrow."]}, "run_times": {"this_property": ["r²SCAN single point, 325 runs (spin-polarised): from 47 s (24 atoms, 64 k-points) to 4.5 min (48 atoms, 32 k-points) on 16 vCPUs, summing to 9.8 h.", "PBEsol+U single point, 2 runs (24 atoms, spin-polarised): 22 s (24 k-points) and 44 s (80 k-points) on 16 vCPUs (AMD EPYC).", "PBEsol+U relaxation (24 atoms, 45 k-points, spin-polarised, 6 steps): 72 s on 16 vCPUs (AMD EPYC).", "PBEsol+U single point with band energies, 3 runs (24 atoms, 80 k-points, spin-polarised): from 63 s (bands at 30 k-points) to 1.8 min (bands at 108 k-points) on 16 vCPUs (AMD EPYC), summing to 4.2 min.", "PBEsol+U DFPT permittivity and Born charges with their ground state (24 atoms, 48 k-points, further k-points of its own for the field's response, spin-polarised): 3.1 min on 16 vCPUs (AMD EPYC).", "phonopy, phonon spectrum and thermal properties from given force constants (24 atoms): 7 s on 4 vCPUs (AMD EPYC).", "phonopy, phonon density of states from given force constants (24 atoms): 4 s on 4 vCPUs (AMD EPYC).", "phonopy, phonon dispersion from given force constants (24 atoms): 2 s on 4 vCPUs (AMD EPYC).", "Together these used 160 vCPU-hours."]}}